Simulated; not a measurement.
{"formula": "CoMnS4", "space_group": "P2_1/c", "property": "magnetic ground state among collinear orders", "method": {"name": "r²SCAN", "program": "dft", "known_error": "On metals of V to Ni other than oxides and halides in our tests, it told rightly whether a magnet has a net moment or is an antiferromagnet in 82 of 96, made strong magnets' net moments 14% too large on average, and gave moments to 13 of 22 that have no magnetic order. Its competing phases and elements may have used any of our builds. Put on one zero, their energies agreed within 0.13 meV per atom in nine of ten, but about one magnetic run in fifty ended in another state."}, "notes": ["The moments are spins alone, and a site's is that within a sphere whose radius is about 0.4 of its atom's shortest bond.", "A label such as S1 counts that element's sites, in the structure's order.", "The polarisation is averaged over about 0.1 eV.", "Moments that are too large can reverse the polarisation's sign, as they do in iron.", "In our tests r²SCAN made most magnetic metals' net moments too large, a few by over half. A weak moment can be several times too large, and even a large one may not be real.", "Without a U, r²SCAN can turn an insulating sulfide or selenide with moments into a metal, as r²SCAN did GaV₄S₈ in our tests, though most such metals had no gap in HSE06 either."], "caution": "Some of these results are doubtful; see the notes after them.", "values": {"magnetic_order": "ferrimagnetic", "kind_of_order_is_decided_in_this_method": true, "net_moment_μB_per_formula_unit": 2.15, "magnetisation_T": 0.25, "site_moments_μB": {"Co": -2.15, "Mn": 4.12, "S1": -0.04}, "spin_polarisation_at_fermi_level_percent": 67, "list_of_orders": [{"order": "the ground state's order (spins opposed in all of the Co–Mn pairs at 4.12 Å and none of the Co–Co pairs at 4.14 Å)", "energy_meV_per_magnetic_atom": -42}, {"order": "spins opposed in all of the Co–Mn pairs at 4.12 Å and all of the Co–Co pairs at 4.14 Å", "energy_meV_per_magnetic_atom": -32}, {"order": "spins opposed in none of the Co–Mn pairs at 4.12 Å and all of the Co–Co pairs at 4.14 Å", "energy_meV_per_magnetic_atom": -19.9}, {"order": "parallel spins (1.4 μB on Co)", "energy_meV_per_magnetic_atom": 0}]}, "structure": {"cell": {"a": 5.804, "b": 5.886, "c": 5.863, "beta": 90.15}, "sites": [["Co", "2a", 0, 0, 0], ["Mn", "2d", 0.5, 0, 0.5], ["S", "4e", 0.0941, 0.1079, 0.3933], ["S", "4e", 0.385, 0.5968, 0.4045]], "relaxed_in": "r²SCAN", "starting_structure": "a calculated one from the Alexandria database"}, "ground_state": {"method": "r²SCAN", "program": "dft", "energy_above_hull_meV_per_atom": 77}, "notes_on_the_results": {"notes": ["By their coarse meshes of k-points, the list's energies can be several meV off.", "Spins are opposed in all of the Co–Mn pairs at 4.13 Å and in none of the Co–Co pairs at 4.15 Å.", "This is the lowest state found from 38 collinear starts. The list's distances and energies, per Co or Mn atom, are from rougher runs with fewer k-points, on one structure close to the final one. With the two compared states relaxed and with the full k-points, this state lies 24 meV per Co or Mn atom below parallel spins. The list leaves out further states, from +2.5 up."]}}